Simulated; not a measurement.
{"case": "Se in place of Ge or Si at the interface of Ge on Si(001)", "method": "The results below are calculated by density functional theory, and not measured. Each follows the name of its functional. The learned potential PET-MAD relaxed 161 starting structures. From its lowest, undistorted sites and displacements of the best, r²SCAN in our DFT code (PAW, 500 eV, Gaussian smearing of 0.1 eV) relaxed 21 to 0.02 eV/Å on a shifted 3×3 k-mesh, and gave the listed sites' values on 7×7. The cell keeps the clean superlattice's size. HSE06, also in our DFT code, ran on the whole cell at r²SCAN's structures. Its value is its difference from r²SCAN on 3×3, added to r²SCAN's. Taking that on 2×2 instead moves the energies and shifts that are given by up to 0.02 eV. Band edges are the bulk crystal's in the same functional, placed in the cell by the potential at its atoms. For the lower density, only each region's lowest site, and any undistorted rival of a distorted one, were relaxed again by r²SCAN in a wider cell, with spin where they had it and values on 4×4. The meshes leave a change of under about 0.03 eV between the densities unresolved. A site has spin only where a moment is given. Nothing has spin–orbit coupling.", "check_against_measurements": "Eight partition energies, of B, P and As between Si or Ge and SiGe and of Be and Zn at junctions on GaAs and InP, were compared with values worked out from measured concentrations, after scaling to the measured alloy where that differed. r²SCAN had the preferred side right in all eight and missed them by 0.05 eV (root mean square), and HSE06 by 0.07 eV, against 0.12 eV for guessing no preference. Arsenic was tested only against Ge, and the values on Si are means over two ordered alloys, of which that with 25% Ge gave P no preference. No measurement tested the segregation energies to the interface itself, the shifts, the offsets, any interstitial, any other dopant or host, or any other sort of junction.", "numerical_checks": "In 13 cases at such junctions, r²SCAN single points in VASP came within 0.02 eV of our DFT code's for one segregation energy each and any shift, and a finer k-mesh moved those by up to 0.02 eV. A longer search found no lower site for that energy. In eight more, with Li, Na, Cu, Br, Tl, Pb, Sc and Cd, r²SCAN in VASP came within 0.03 eV.", "limits": "This is one ordered interface at 0 K, with one dopant atom in each cell. It has no steps, dislocations, vacancies, clusters or second phases, which can dominate a real sample, and nothing tests whether so much of the dopant would dissolve.", "interface": "Calculated figures here are r²SCAN's, unless another method is named. The cell is a coherent (001) superlattice of 27 Å of Si and 29 Å of Ge, in the diamond structure, at r²SCAN's lattice constant of Si (a = 5.444 Å). The Ge is compressed by 4.1% in the plane. In r²SCAN the clean cell has a gap of only 0.17 eV on a k-mesh through Γ, so a small shift of the bands can move charge between the layers. The atoms and the period were relaxed in r²SCAN from the ideal lattice's sites. No intermixed or stepped interface was tried, and there are no dislocations.", "definitions": "The segregation energy is that of the cell with Se on the lowest site found at the interface, less that with it on the lowest found in one side's interior, both in place of Ge or Si. It is negative where the dopant prefers the interface, which reaches from about 3.6 Å under the boundary to 2.9 Å over it. The boundary is the height at which Si, below, meets Ge. The energies in sites count from that lowest site at the interface. Every cell is neutral and has one dopant, so in an interior too the dopants form a sheet. Its carriers can pass to the other side, 1 to 2 nm away, so that reference isn't a bulk crystal's at a set Fermi level. The shift is the rise that the dopant gives to the bands of Ge against those of Si, from the electrostatic potential at each side's deep atoms, followed along its slope to the boundary. Only one of the cell's two interfaces is doped. An offset is the edge of Ge less that of Si. Se was also tried as an interstitial, with DFT only where the potential put that near the lowest. Sites that replace different atoms are compared at the chemical potentials that the crystals Si and Ge set.", "warnings": ["Some of these results are doubtful; see the notes after them."], "dopant_density_in_1e14_per_cm2": 1.69, "segregation_energy_eV": {"from the interior of Si": {"r2SCAN": 0.02, "HSE06": 0.0}, "from the interior of Ge": {"r2SCAN": -0.14, "HSE06": -0.11}}, "band_offset_shift_eV": {"r2SCAN": null, "HSE06": null}, "lowest_site_at_the_interface": {"relaxed_in": "r2SCAN", "place": "the first atomic layer of Si", "sort": "in place of Si", "height_over_the_boundary_A": -0.8, "neighbours": "2 Si at 2.48 Å and 2 Ge at 2.69 Å", "replaces_atom": 77}, "partition_energy_eV": {"inside Ge less inside Si": {"r2SCAN": 0.16, "HSE06": 0.11}}, "band_offsets_eV": {"r2SCAN": {"clean": {"valence": 0.81, "conduction": 0.32}}, "HSE06": {"clean": {"valence": 0.87, "conduction": 0.27}}}, "at_a_lower_density_in_r2SCAN": {"dopant_density_in_1e14_per_cm2": 0.84, "segregation_energy_eV": {"from the interior of Si": 0.08, "from the interior of Ge": -0.09}, "band_offset_shift_eV": null, "neighbours_at_the_interface": "2 Si at 2.53 Å and 2 Ge at 2.62 Å"}, "sites": [{"relaxed_in": "r2SCAN", "place": "the interior of Si", "sort": "in place of Si", "height_over_the_boundary_A": -14.3, "neighbours": "4 Si at 2.56 Å", "replaces_atom": 37, "counts_as_the_interface": false, "energy_eV": {"r2SCAN": -0.02, "HSE06": 0.0}}, {"relaxed_in": "r2SCAN", "place": "the sixth atomic layer of Si", "sort": "in place of Si", "height_over_the_boundary_A": -7.5, "neighbours": "4 Si at 2.56 Å", "replaces_atom": 57, "counts_as_the_interface": false, "energy_eV": {"r2SCAN": -0.01}}, {"relaxed_in": "r2SCAN", "place": "the third atomic layer of Si", "sort": "in place of Si", "height_over_the_boundary_A": -3.4, "neighbours": "4 Si at 2.55 to 2.57 Å", "replaces_atom": 69, "counts_as_the_interface": true, "energy_eV": {"r2SCAN": 0.01, "HSE06": 0.02}, "band_offset_shift_eV": {"r2SCAN": null, "HSE06": null}}, {"relaxed_in": "r2SCAN", "place": "the second atomic layer of Si", "sort": "in place of Si", "height_over_the_boundary_A": -2.0, "neighbours": "4 Si at 2.55 to 2.56 Å", "replaces_atom": 73, "counts_as_the_interface": true, "energy_eV": {"r2SCAN": 0.1}, "band_offset_shift_eV": {"r2SCAN": null}}, {"relaxed_in": "r2SCAN", "place": "the first atomic layer of Si", "sort": "in place of Si", "height_over_the_boundary_A": -0.8, "neighbours": "2 Si at 2.48 Å and 2 Ge at 2.69 Å", "replaces_atom": 77, "counts_as_the_interface": true, "energy_eV": {"r2SCAN": 0.0, "HSE06": 0.0}, "band_offset_shift_eV": {"r2SCAN": null, "HSE06": null}}, {"relaxed_in": "r2SCAN", "place": "the second atomic layer of Ge", "sort": "in place of Ge", "height_over_the_boundary_A": 2.2, "neighbours": "4 Ge at 2.59 to 2.60 Å", "replaces_atom": 85, "counts_as_the_interface": true, "energy_eV": {"r2SCAN": 0.07}, "band_offset_shift_eV": {"r2SCAN": null}}, {"relaxed_in": "r2SCAN", "place": "the interior of Ge", "sort": "in place of Ge", "height_over_the_boundary_A": 13.8, "neighbours": "4 Ge at 2.59 to 2.60 Å", "replaces_atom": 117, "counts_as_the_interface": false, "energy_eV": {"r2SCAN": 0.14, "HSE06": 0.11}}], "change_in_an_electrons_potential_energy": {"about": "In r²SCAN, with the dopant on that lowest site: the median over the other atoms in slices of 4 Å, against the deep atoms of Si.", "height_over_the_boundary_A": [-26, -22, -18, -14, -10, -6, -2, 2, 7, 10, 14, 18, 22, 25, 28], "eV": [-0.03, -0.01, 0.01, 0.02, -0.01, -0.09, -0.27, -0.32, -0.2, -0.17, -0.15, -0.12, -0.09, -0.07, -0.05]}, "why_null": ["For r²SCAN's shift, HSE06's shift, the lower density's shift and a shift in sites: the doped cell has a partly filled band or bent bands, so that the shift depends on where it's read."], "structures": {"about": "Cartesian positions in Å, both relaxed in r²SCAN. The doped one has the lowest site at the interface, and began from PET-MAD's relaxed structure. Atoms count from 1.", "cell": [[7.6995, 0.0, 0.0], [0.0, 7.6995, 0.0], [0.0, 0.0, 56.3538]], "boundary_z": 27.24, "clean": ["Si -0.001 0.001 0.698", "Si -0.001 3.850 0.698", "Si 3.849 0.000 0.698", "Si 3.849 3.850 0.699", "Si 1.924 0.000 2.054", "Si 1.924 3.850 2.054", "Si 5.774 0.000 2.054", "Si 5.774 3.850 2.054", "Si 1.924 1.925 3.415", "Si 1.924 5.775 3.416", "Si 5.774 1.925 3.415", "Si 5.774 5.775 3.416", "Si -0.001 1.925 4.776", "Si -0.001 5.775 4.776", "Si 3.849 1.925 4.776", "Si 3.849 5.775 4.776", "Si -0.001 0.000 6.136", "Si -0.001 3.850 6.136", "Si 3.849 0.000 6.137", "Si 3.849 3.850 6.136", "Si 1.924 0.000 7.497", "Si 1.924 3.850 7.497", "Si 5.774 0.001 7.497", "Si 5.774 3.850 7.497", "Si 1.924 1.925 8.858", "Si 1.924 5.775 8.857", "Si 5.774 1.926 8.857", "Si 5.774 5.775 8.857", "Si -0.001 1.925 10.218", "Si -0.001 5.775 10.218", "Si 3.849 1.925 10.218", "Si 3.849 5.775 10.218", "Si -0.001 0.000 11.578", "Si -0.001 3.850 11.578", "Si 3.849 0.000 11.578", "Si 3.849 3.850 11.578", "Si 1.924 0.000 12.939", "Si 1.924 3.850 12.939", "Si 5.774 0.000 12.939", "Si 5.774 3.850 12.939", "Si 1.924 1.925 14.299", "Si 1.924 5.775 14.299", "Si 5.774 1.925 14.299", "Si 5.774 5.775 14.299", "Si -0.001 1.925 15.660", "Si -0.001 5.774 15.660", "Si 3.849 1.925 15.660", "Si 3.849 5.775 15.660", "Si -0.001 0.000 17.020", "Si -0.001 3.850 17.020", "Si 3.849 0.000 17.020", "Si 3.849 3.850 17.020", "Si 1.924 0.000 18.381", "Si 1.924 3.850 18.381", "Si 5.774 0.000 18.381", "Si 5.774 3.850 18.381", "Si 1.925 1.925 19.741", "Si 1.924 5.775 19.741", "Si 5.774 1.925 19.741", "Si 5.774 5.775 19.741", "Si 0.000 1.924 21.102", "Si -0.001 5.774 21.102", "Si 3.850 1.924 21.102", "Si 3.849 5.774 21.101", "Si -0.001 -0.001 22.462", "Si -0.001 3.849 22.462", "Si 3.849 -0.001 22.462", "Si 3.849 3.849 22.462", "Si 1.924 -0.001 23.822", "Si 1.924 3.849 23.823", "Si 5.773 0.000 23.822", "Si 5.774 3.849 23.823", "Si 1.924 1.924 25.184", "Si 1.925 5.774 25.184", "Si 5.774 1.924 25.184", "Si 5.774 5.774 25.184", "Si -0.001 1.924 26.540", "Si 0.000 5.774 26.540", "Si 3.849 1.924 26.540", "Si 3.849 5.774 26.540", "Ge -0.002 -0.001 27.943", "Ge -0.001 3.849 27.943", "Ge 3.848 -0.001 27.943", "Ge 3.849 3.849 27.943", "Ge 1.923 0.000 29.405", "Ge 1.924 3.849 29.405", "Ge 5.773 -0.001 29.405", "Ge 5.774 3.850 29.404", "Ge 1.925 1.925 30.861", "Ge 1.925 5.774 30.861", "Ge 5.775 1.925 30.861", "Ge 5.775 5.774 30.861", "Ge 0.000 1.925 32.319", "Ge 0.000 5.775 32.319", "Ge 3.850 1.925 32.318", "Ge 3.850 5.774 32.319", "Ge -0.001 0.000 33.777", "Ge -0.001 3.850 33.777", "Ge 3.849 0.000 33.776", "Ge 3.848 3.849 33.777", "Ge 1.924 0.001 35.235", "Ge 1.924 3.850 35.235", "Ge 5.774 0.000 35.235", "Ge 5.774 3.850 35.235", "Ge 1.925 1.925 36.694", "Ge 1.924 5.775 36.692", "Ge 5.775 1.925 36.693", "Ge 5.774 5.775 36.693", "Ge 0.000 1.924 38.151", "Ge -0.001 5.775 38.151", "Ge 3.850 1.926 38.151", "Ge 3.849 5.775 38.151", "Ge 0.000 0.000 39.610", "Ge -0.001 3.850 39.609", "Ge 3.849 0.001 39.609", "Ge 3.849 3.851 39.609", "Ge 1.925 0.001 41.067", "Ge 1.924 3.851 41.067", "Ge 5.774 0.000 41.067", "Ge 5.774 3.850 41.067", "Ge 1.924 1.926 42.525", "Ge 1.924 5.775 42.525", "Ge 5.774 1.925 42.525", "Ge 5.774 5.774 42.526", "Ge -0.001 1.926 43.983", "Ge -0.001 5.775 43.983", "Ge 3.849 1.925 43.983", "Ge 3.849 5.775 43.983", "Ge 0.000 0.001 45.441", "Ge 0.000 3.850 45.441", "Ge 3.850 0.000 45.441", "Ge 3.850 3.850 45.442", "Ge 1.925 0.000 46.899", "Ge 1.925 3.849 46.899", "Ge 5.775 0.001 46.899", "Ge 5.775 3.851 46.900", "Ge 1.924 1.925 48.357", "Ge 1.924 5.774 48.357", "Ge 5.773 1.926 48.357", "Ge 5.774 5.776 48.357", "Ge -0.001 1.925 49.815", "Ge 0.000 5.775 49.816", "Ge 3.849 1.925 49.816", "Ge 3.849 5.775 49.815", "Ge 0.000 0.001 51.274", "Ge 0.000 3.850 51.273", "Ge 3.850 0.000 51.273", "Ge 3.850 3.851 51.273", "Ge 1.925 0.001 52.732", "Ge 1.925 3.850 52.731", "Ge 5.775 0.000 52.731", "Ge 5.775 3.850 52.731", "Ge 1.924 1.926 54.187", "Ge 1.924 5.775 54.187", "Ge 5.774 1.925 54.187", "Ge 5.774 5.775 54.187", "Ge -0.001 1.925 55.649", "Ge -0.001 5.775 55.649", "Ge 3.849 1.925 55.649", "Ge 3.849 5.775 55.649"], "doped": ["Si 0.007 0.005 0.625", "Si 0.007 3.855 0.625", "Si 3.857 0.005 0.625", "Si 3.857 3.855 0.625", "Si 1.932 0.005 1.977", "Si 1.932 3.855 1.977", "Si 5.782 0.005 1.977", "Si 5.782 3.855 1.977", "Si 1.932 1.930 3.336", "Si 1.932 5.780 3.336", "Si 5.782 1.930 3.336", "Si 5.782 5.780 3.336", "Si 0.007 1.930 4.693", "Si 0.007 5.780 4.693", "Si 3.857 1.930 4.693", "Si 3.857 5.780 4.693", "Si 0.007 0.005 6.050", "Si 0.007 3.855 6.050", "Si 3.857 0.005 6.050", "Si 3.857 3.855 6.050", "Si 1.932 0.005 7.407", "Si 1.932 3.855 7.407", "Si 5.782 0.005 7.407", "Si 5.782 3.855 7.407", "Si 1.932 1.930 8.764", "Si 1.931 5.779 8.763", "Si 5.782 1.930 8.764", "Si 5.782 5.779 8.763", "Si 0.007 1.930 10.121", "Si 0.007 5.779 10.121", "Si 3.857 1.930 10.121", "Si 3.857 5.779 10.120", "Si 0.007 0.004 11.478", "Si 0.007 3.855 11.478", "Si 3.857 0.004 11.477", "Si 3.857 3.855 11.477", "Si 1.933 0.004 12.834", "Si 1.933 3.855 12.834", "Si 5.780 0.004 12.834", "Si 5.780 3.855 12.834", "Si 1.933 1.929 14.190", "Si 1.932 5.779 14.193", "Si 5.780 1.929 14.190", "Si 5.780 5.779 14.193", "Si 0.007 1.929 15.543", "Si 0.007 5.779 15.549", "Si 3.856 1.929 15.550", "Si 3.856 5.779 15.552", "Si 0.007 0.008 16.901", "Si 0.007 3.851 16.901", "Si 3.857 0.005 16.909", "Si 3.856 3.853 16.909", "Si 1.928 0.007 18.262", "Si 1.927 3.851 18.262", "Si 5.785 0.007 18.262", "Si 5.785 3.851 18.262", "Si 1.930 1.929 19.625", "Si 1.924 5.779 19.613", "Si 5.784 1.929 19.625", "Si 5.788 5.779 19.613", "Si 0.007 1.929 20.988", "Si 0.007 5.778 20.982", "Si 3.857 1.929 20.980", "Si 3.856 5.778 20.949", "Si 0.007 0.001 22.346", "Si 0.007 3.856 22.346", "Si 3.857 -0.008 22.320", "Si 3.857 3.865 22.320", "Si 1.944 -0.014 23.690", "Si 1.944 3.869 23.690", "Si 5.770 -0.015 23.690", "Si 5.770 3.870 23.690", "Si 2.051 1.927 24.983", "Si 1.951 5.777 25.072", "Si 5.662 1.927 24.981", "Si 5.764 5.777 25.072", "Se 0.007 1.935 26.387", "Si 0.008 5.780 26.389", "Si 3.857 1.928 26.468", "Si 3.857 5.778 26.449", "Ge 0.009 -0.214 27.999", "Ge 0.008 4.082 28.007", "Ge 3.858 -0.003 27.861", "Ge 3.858 3.861 27.860", "Ge 1.968 -0.014 29.367", "Ge 1.969 3.875 29.369", "Ge 5.750 -0.015 29.366", "Ge 5.748 3.875 29.368", "Ge 1.928 1.930 30.801", "Ge 1.972 5.781 30.850", "Ge 5.788 1.930 30.801", "Ge 5.744 5.780 30.850", "Ge 0.008 1.929 32.266", "Ge 0.008 5.779 32.258", "Ge 3.858 1.930 32.261", "Ge 3.858 5.782 32.352", "Ge 0.008 0.002 33.724", "Ge 0.008 3.856 33.724", "Ge 3.858 0.029 33.756", "Ge 3.858 3.832 33.754", "Ge 1.924 0.013 35.195", "Ge 1.925 3.845 35.195", "Ge 5.791 0.013 35.195", "Ge 5.791 3.845 35.195", "Ge 1.922 1.929 36.660", "Ge 1.933 5.779 36.642", "Ge 5.794 1.929 36.660", "Ge 5.783 5.779 36.642", "Ge 0.008 1.930 38.125", "Ge 0.008 5.779 38.101", "Ge 3.858 1.929 38.103", "Ge 3.858 5.779 38.100", "Ge 0.008 -0.002 39.567", "Ge 0.008 3.861 39.568", "Ge 3.858 0.004 39.559", "Ge 3.858 3.855 39.559", "Ge 1.935 0.002 41.019", "Ge 1.935 3.857 41.020", "Ge 5.781 0.002 41.019", "Ge 5.780 3.857 41.019", "Ge 1.933 1.929 42.473", "Ge 1.936 5.779 42.478", "Ge 5.782 1.929 42.473", "Ge 5.780 5.779 42.478", "Ge 0.008 1.930 43.929", "Ge 0.008 5.780 43.931", "Ge 3.858 1.930 43.930", "Ge 3.858 5.780 43.936", "Ge 0.008 0.005 45.387", "Ge 0.008 3.854 45.387", "Ge 3.858 0.006 45.389", "Ge 3.858 3.853 45.388", "Ge 1.932 0.006 46.843", "Ge 1.932 3.854 46.843", "Ge 5.783 0.006 46.844", "Ge 5.783 3.854 46.843", "Ge 1.932 1.930 48.300", "Ge 1.933 5.780 48.299", "Ge 5.783 1.930 48.300", "Ge 5.783 5.780 48.299", "Ge 0.008 1.930 49.756", "Ge 0.008 5.780 49.755", "Ge 3.858 1.930 49.755", "Ge 3.858 5.780 49.755", "Ge 0.008 0.005 51.211", "Ge 0.008 3.855 51.211", "Ge 3.858 0.005 51.211", "Ge 3.858 3.855 51.211", "Ge 1.933 0.005 52.666", "Ge 1.933 3.855 52.666", "Ge 5.782 0.005 52.666", "Ge 5.782 3.855 52.666", "Ge 1.933 1.930 54.120", "Ge 1.933 5.780 54.120", "Ge 5.782 1.930 54.120", "Ge 5.782 5.780 54.120", "Ge 0.008 1.930 55.579", "Ge 0.008 5.780 55.579", "Ge 3.857 1.930 55.579", "Ge 3.857 5.780 55.579"]}, "notes_on_the_results": {"warnings": ["A form of the main sites' sort that r²SCAN puts up to 0.3 eV lower was set aside, in which an atom beside Se bonds to one beside its copy in the next cell. Where such forms were tried in a wider cell of bulk-like Si, they didn't survive."]}, "run_times": ["r²SCAN relaxation in our DFT code, 22 runs (160 atoms): 106 to 726 s each on 16 vCPUs (AMD EPYC).", "search of the dopant's sites with the learned potential PET-MAD (160 atoms): 360 s on 16 vCPUs (AMD EPYC).", "r²SCAN single point in our DFT code, 19 runs (2 to 160 atoms): 4 to 321 s each on 16 vCPUs (AMD EPYC).", "r²SCAN single point in our DFT code, 12 runs (160 to 320 atoms): 180 to 549 s each on 32 vCPUs (AMD EPYC).", "HSE06 single point in our DFT code, 10 runs (160 atoms): 99 to 360 s each on 32 vCPUs (AMD EPYC).", "HSE06 single point in our DFT code, 2 runs (2 atoms): 7 to 8 s each on 16 vCPUs (AMD EPYC).", "r²SCAN relaxation in our DFT code, 4 runs (320 atoms): 99 to 396 s each on 32 vCPUs (AMD EPYC).", "r²SCAN band edges of a bulk crystal in our DFT code, 4 runs (2 atoms): 4 to 6 s each on 16 vCPUs (AMD EPYC).", "HSE06 band edges of a bulk crystal in our DFT code, 2 runs (2 atoms): 6 to 8 s each on 16 vCPUs (AMD EPYC)."]}